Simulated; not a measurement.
{"formula": "Zr2PdAu3", "space_group": "P4mm", "property": "relaxed structure and formation energy", "method": {"name": "r²SCAN", "program": "our DFT code", "known_error": "On alloys and other crystals with few anions or none in our tests, it missed measured formation enthalpies by 0.05 eV per atom and volumes by 1.5% on average. Its competing phases and elements may have used any of our builds. Put on one zero, their energies agreed within 0.13 meV per atom in nine of ten, but about one magnetic run in fifty ended in another state."}, "notes": ["A learned potential took the relaxation's first steps, and DFT finished it. No distortion of lower symmetry was looked for, except any that an order of spins or orbitals brings, so the crystal may be unstable against one.", "The values with spin–orbit coupling rest on a further run, with no atom moved. All the others leave it out. In our tests on six compounds, our DFT code and VASP differed by 0.01 eV per atom on average in the coupling's effect on the formation energy.", "The hull is built from a list of measured and predicted phases of these elements, in the same method. Most of those were relaxed by a learned potential and then loosely by DFT, which in a few left the potential's cell as it was.", "In our tests the cohesive energies of 22 transition metals missed by 0.4 eV per atom on average, and a compound carries its elements' errors in proportion.", "The states at the Fermi level are averaged over about 0.1 eV.", "A label such as Zr1 counts that element's sites, in the structure's order.", "The formation energy is relative to ω-Zr (lower in r²SCAN than its usual form), fcc Pd (ferromagnetic in r²SCAN, unlike the real metal; the moments lower that metal by about 10 meV per Pd atom) and fcc Au.", "Our list of phases has no other structure of this formula, so none was compared."], "structure": {"cell": {"a": 3.552, "c": 8.709}, "sites": [["Zr", "1a", 0, 0, 0], ["Zr", "1b", 0.5, 0.5, 0.4906], ["Pd", "1a", 0, 0, 0.3308], ["Au", "1a", 0, 0, 0.6596], ["Au", "1b", 0.5, 0.5, 0.1653], ["Au", "1b", 0.5, 0.5, 0.8299]], "relaxed_in": "r²SCAN", "before_relaxation": {"source": "a calculated one from the Open Quantum Materials Database", "space_group": "P4mm", "cell": {"a": 3.571, "c": 8.804}, "sites": [["Zr", "1a", 0, 0, 0], ["Zr", "1b", 0.5, 0.5, 0.4896], ["Pd", "1a", 0, 0, 0.3317], ["Au", "1a", 0, 0, 0.6592], ["Au", "1b", 0.5, 0.5, 0.1641], ["Au", "1b", 0.5, 0.5, 0.8302]]}}, "values": {"formation_energy_eV_per_atom": -0.729, "energy_above_hull_meV_per_atom": 0, "cohesive_energy_eV_per_atom": 5.02, "band_gap_eV": 0.0, "states_at_fermi_level_per_eV_per_atom": 0.34, "unenhanced_sommerfeld_coefficient_mJ_per_K2_per_mol_of_atoms": 0.81, "density_g_per_cm3": 13.29, "volume_Å3_per_atom": 18.32, "magnetic_order": "none", "formation_energy_with_spin_orbit_eV_per_atom": -0.755, "band_gap_with_spin_orbit_eV": 0.0, "states_at_fermi_level_with_spin_orbit_per_eV_per_atom": 0.32, "dimensions_of_bonding": 3, "is_polar": true, "nearest_neighbours_Å": {"Zr–Au": 2.83, "Pd–Au": 2.86, "Zr–Pd": 2.87}, "neighbours": {"Zr1": "1 Pd at 2.88 Å, 9 Au (4 at 2.90, 4 at 2.92 and 1 at 2.96 Å) and 4 Zr at 3.55 Å", "Zr2": "6 Au (1 at 2.83, 4 at 2.91 and 1 at 2.96 Å), 4 Pd at 2.87 Å and 4 Zr at 3.55 Å", "Pd": "5 Au (1 at 2.86 and 4 at 2.90 Å) and 5 Zr (4 at 2.87 and 1 at 2.88 Å)", "Au1": "1 Pd at 2.86 Å, 5 Zr (4 at 2.91 and 1 at 2.96 Å) and 4 Au at 2.92 Å", "Au2": "5 Zr (1 at 2.83 and 4 at 2.90 Å), 4 Pd at 2.90 Å and 1 Au at 2.92 Å", "Au3": "5 Zr (4 at 2.92 and 1 at 2.96 Å) and 5 Au at 2.92 Å"}, "shortest_distances_of_other_pairs_Å": {"Pd–Pd": 3.55}, "lowest_mixture_of_other_formulas": [{"formula": "ZrAu2", "space_group": "I4/mmm", "share_of_atoms": 0.5, "formation_energy_eV_per_atom": -0.637, "structure_is_from": "the Materials Project"}, {"formula": "ZrPdAu", "space_group": "I4mm", "share_of_atoms": 0.5, "formation_energy_eV_per_atom": -0.796, "structure_is_from": "OQMD"}], "energy_above_that_mixture_meV_per_atom": -12}, "notes_on_the_results": {"notes": ["The relaxed crystal is itself among the listed phases, one from OQMD.", "No lower state came from starting with parallel or opposed spins."]}, "run_times": {"relaxation_and_ground_state": ["The learned potential PET-MAD, first guess at the structure, which DFT may not use (6 atoms): 11 s on 4 vCPUs (AMD EPYC).", "Our DFT code, r²SCAN single point, 12 runs: from 8 s (6 atoms, 294 k-points, light settings) to 50 s (12 atoms, 144 k-points, spin-polarised, light settings) on 4 vCPUs (AMD EPYC), summing to 4.1 min.", "Our DFT code, r²SCAN relaxation (6 atoms, 384 k-points, 5 steps): 20 s on 4 vCPUs (AMD EPYC).", "Our DFT code, r²SCAN single point with band energies (6 atoms, 384 k-points, bands at 205 k-points): 22 s on 4 vCPUs (AMD EPYC).", "Our DFT code, r²SCAN single point with density of states (6 atoms, 216 k-points, 1,728-point k-mesh for the density of states): 20 s on 4 vCPUs (AMD EPYC).", "Our DFT code, r²SCAN+SOC single point with density of states (6 atoms, 216 k-points, 1,728-point k-mesh for the density of states): 19 s on 16 vCPUs (AMD EPYC).", "Together these used 26 vCPU-minutes."]}}